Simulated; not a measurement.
{"formula": "Ta5Al2Sn", "space_group": "Fmmm", "property": "electric field gradients and quadrupole couplings", "method": {"name": "r²SCAN", "program": "dft", "known_error": "In our tests on 74 crystals, 83 quadrupole couplings of various elements lay typically 10% from the measured ones, and within 25% four times in five, though small ones can be far off."}, "notes": ["The gradients are for atoms at rest. Vzz is the tensor's principal value of largest size. A coupling is the size of eQVzz/h, for the isotope's tabulated quadrupole moment Q (Stone, IAEA, INDC(NDS)-0833, 2021). A site's number counts its element's sites in the structure's order.", "Spin–orbit coupling is left out, which can move the gradients at and beside Ta and Sn. In our tests it moved some heavy elements' by next to nothing, and Bi's in Bi₂Se₃ by over half.", "The remaining notes are on the crystal's structure and ground state.", "r²SCAN puts grey tin, the reference for Sn, about 0.1 eV per atom too far below white tin, the metal (against the real difference in Mehl et al., arXiv:2010.07168). So a metal's formation energy can be about 0.1 eV too high for each Sn atom, as our fit to measured intermetallics also finds, with a wide scatter. That changes its energy above the hull only where elemental Sn is a competing phase."], "caution": "Some of these results are doubtful; see the notes after them.", "structure": {"cell": {"a": 5.16, "b": 14.671, "c": 14.862}, "sites": [["Ta", "8g", 0.2445, 0, 0], ["Ta", "16m", 0, 0.1052, 0.1704], ["Ta", "16m", 0, 0.1814, 0.3991], ["Al", "8f", 0.25, 0.25, 0.25], ["Al", "8h", 0, 0.165, 0], ["Sn", "8i", 0, 0, 0.3305]], "relaxed_in": "r²SCAN", "starting_structure": "a calculated one, made by putting other elements into a structure from the Materials Project or the Crystallography Open Database and relaxing it with the learned potential PET-OMat"}, "values": {"sites": {"Ta1": {"Vzz_1e21_V_per_m2": 5.04, "asymmetry": 0.73, "isotope": "181Ta", "quadrupole_coupling_size_MHz": 386, "highest_NQR_line_MHz": 78.0}, "Ta2": {"Vzz_1e21_V_per_m2": 7.86, "asymmetry": 0.55, "isotope": "181Ta", "quadrupole_coupling_size_MHz": 603, "highest_NQR_line_MHz": 125}, "Ta3": {"Vzz_1e21_V_per_m2": -11.8, "asymmetry": 0.43, "isotope": "181Ta", "quadrupole_coupling_size_MHz": 902, "highest_NQR_line_MHz": 190}, "Al1": {"Vzz_1e21_V_per_m2": 0.5, "asymmetry": 0.48, "Vzz_axis": "along a (towards a neighbouring Al)", "isotope": "27Al", "quadrupole_coupling_size_MHz": 1.78, "highest_NQR_line_MHz": 0.513}, "Al2": {"Vzz_1e21_V_per_m2": 2.41, "asymmetry": 0.06, "Vzz_axis": "along a", "isotope": "27Al", "quadrupole_coupling_size_MHz": 8.54, "highest_NQR_line_MHz": 2.56}, "Sn": {"Vzz_1e21_V_per_m2": 9.62, "asymmetry": 0.41}}}, "ground_state": {"method": "r²SCAN", "program": "dft", "energy_above_hull_meV_per_atom": 31, "magnetic_order": "none"}, "notes_on_the_results": {"notes": ["By Löwdin's projections, Al1's p orbital along the axis of Vzz holds 0.77 electrons, and the two across it 0.89 each on average; Al2's p orbital along the axis of Vzz holds 0.80 electrons, and the two across it 0.88 each on average. These counts move charge from anions to cations, so they compare only between sites with like neighbours, and to about 0.03 electron. In our tests an imbalance of under 0.2 electron followed the gradient poorly.", "At Ta1, Ta2, Ta3 and Sn, a coarser mesh of k-points may change the gradient by up to a quarter, or by 0.04 × 10²¹ V/m² where it is small."]}, "run_times": {"this_property": ["r²SCAN single point with electric field gradients, 2 runs (16 atoms): 10 s (320 k-points) and 18 s (648 k-points) on 16 vCPUs (AMD EPYC).", "r²SCAN single point (16 atoms, 320 k-points): 17 s on 16 vCPUs (AMD EPYC).", "Together these used 12 vCPU-minutes."]}}